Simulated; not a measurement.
{"formula": "LaIrPdGe2", "space_group": "P4/nmm", "property": "plasma frequency and Fermi velocity", "method": {"name": "r²SCAN", "program": "The DFT code and BoltzTraP2 26.3.1", "known_error": "In our tests on 28 metals, its plasma frequencies missed the measured ones by 13% in the median and were mostly too high, most of all in the magnets Fe and FeSn, at 1.7 and 2.6 times the measured."}, "notes": ["BoltzTraP2 interpolated the bands from 680 irreducible k-points. The sums over the Fermi surface are at 300 K, without spin–orbit coupling. The plasma frequency is Drude's, unscreened. All electrons are taken to have one mean free path λ, which isn't calculated. Correlations that make electrons heavier are left out."], "structure": {"origin_choice": 2, "cell": {"a": 4.267, "c": 10.424}, "sites": [["La", "2c", 0.25, 0.25, 0.252], ["Ir", "2a", 0.75, 0.25, 0], ["Pd", "2c", 0.25, 0.25, 0.6328], ["Ge", "2b", 0.75, 0.25, 0.5], ["Ge", "2c", 0.25, 0.25, 0.8747]], "relaxed_in": "r²SCAN", "starting_structure": "a guess, made by putting other elements into a known structure and scaling its cell"}, "values": {"plasma_frequency_eV": 4.17, "rms_fermi_velocity_1e5_m_per_s": 5.84, "resistivity_times_mean_free_path_1e-16_ohm_m2": 17.2, "lowest_plasma_frequency_eV": 2.58, "highest_plasma_frequency_eV": 4.77, "resistivity_times_mean_free_path_along_best_axis_1e-16_ohm_m2": 13.0, "resistivity_times_mean_free_path_along_worst_axis_1e-16_ohm_m2": 47.4}, "ground_state": {"method": "r²SCAN", "program": "dft", "energy_above_hull_meV_per_atom": 9, "magnetic_order": "none"}, "notes_on_the_results": {"notes": ["The plasma frequency is 4.77 eV in the ab plane and 2.58 along c, with a root mean square of 4.17. On their own k-mesh, these sums have 0.37 states per eV and atom at the Fermi level.", "The resistivity times λ is 13.0 × 10⁻¹⁶ Ω m² in the ab plane and 47.4 along c, with a harmonic mean of 17.2.", "The remaining notes are on the crystal's structure and ground state.", "The crystal lies 9 meV per atom above another structure of this formula, one from OQMD in space group P4/nmm too but with its atoms arranged differently."]}, "run_times": {"this_property": ["r²SCAN single point with band energies (10 atoms, 256 k-points, bands at 50 k-points): 27 s on 4 vCPUs (Intel Xeon).", "r²SCAN single point with band energies, 6 runs (10 atoms, 256 k-points): from 12 s (bands at 276 k-points) to 36 s (bands at 320 k-points) on 16 vCPUs (Intel Xeon), summing to 2.5 min.", "BoltzTraP2, band interpolation and Boltzmann transport, 4 runs (10 atoms, 5 bands): from 3 s (50 irreducible k-points) to 7 s (680 irreducible k-points) on 4 vCPUs (AMD EPYC), summing to 20 s.", "Together these used 43 vCPU-minutes."]}}